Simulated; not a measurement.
{"step": "MoCp(CO)2(NO)* → MoCp(CO)2* + NO*", "abbreviations": {"Cp": "cyclopentadienyl, C5H5"}, "face": "Mo(111)", "about": "Part of a network of reactions for the thermal atomic layer deposition of Mo on itself. The slab was cut from the crystal at rev-vdW-DF2's lattice (a = 3.149 Å), and is 9.7 Å thick, with its lowest 50% of atoms held. In rev-vdW-DF2 its surface energy is 8% above that of the lowest face that was tried, (110). In rev-vdW-DF2's tests of this slab with Cl, CO and an adatom, a finer k-mesh than the energies' moved an energy of adsorption by up to 0.03 eV (1.5%), a wider cell (where the site was the same) by 0.010 eV (0.6%), and more held layers by 0.06 eV (3.7%), where the percentages are of those energies' mean size.", "method": "Plane-wave PAW DFT in our DFT code. rev-vdW-DF2 made the structures and vibrations, from starts that learned potentials proposed, and r²SCAN+rVV10, optB88-vdW and RPBE are single points on those structures. optB88-vdW is close kin to rev-vdW-DF2, so their agreement shows little, and RPBE has no dispersion, so it binds large fragments too weakly. A star marks what is adsorbed. Each fragment is alone in its cell on a clean face, where a film that grows is crowded and rough. Energies are electronic, with no zero-point energy unless they say so. The slab is Mo108, with its lowest 54 atoms held, in a cell of 1.55 nm² by 27.5 Å, with a dipole correction. Its k-mesh is 2×2 shifted for structures and 2×2 shifted for energies, which are extrapolated from a Gaussian smearing of 0.2 eV. Each energy had a search for lower electronic states. rev-vdW-DF2's also tested for a magnet, and the other methods have spin only where it found one. Wavenumbers are with the slab held still, so by the reduced mass the stretch of a bond to one of its atoms is too low, by up to about half where that atom is much the lighter. Reactants and products are each at their lowest found, and apart, from runs that aren't among those timed here. For a metal complex that any cycle doses, a whole silane, H2, O2, O3 and N2O, that is only among the forms in which it lands from the gas. Free molecules and solids were relaxed in rev-vdW-DF2 too, in cells and meshes of their own, and each method has one cutoff for them and the slab. Atoms count as bonded within 1.22 times the sum of their covalent radii plus 0.1 Å, and hollows of different stacking aren't told apart.", "search": "The learned potential PET-MAD began 18 scans and 40 guesses with the bonds half made, and refined the lowest, which it also tried at 24 other places. Another learned potential climbed from 32 copies of the lowest tops. DFT tried 2 of the lowest paths, and a lower one may exist. Moves between sites and conformers are taken to be faster than the step. One calculator jumped between all these structures, which is the likely cause of any warning on its trajectory's energy.", "known_errors": ["Against 15 barriers of small molecules on Ru, Rh, Ir and NiAl, derived from measurements (three are those of functionals that match molecular beams, one of them RPBE), the mean absolute error was 0.41 eV (46% of the mean size) in rev-vdW-DF2, 0.50 (55%) in r²SCAN+rVV10, 0.35 (39%) in optB88-vdW and 0.16 (18%) in RPBE. On average rev-vdW-DF2 put the 7 from the gas 0.56 eV (77%) too low, the 5 splittings on the surface 0.29 eV (31%) too low and the 3 recombinations 0.28 eV (22%) too high. In rev-vdW-DF2, 29 differences between them of over 0.2 eV (0.87 on average) were 58% off, and 86% had the right sign. So rev-vdW-DF2 missed our pass mark (0.2 eV and 25%, with differences under 50% off and 85% right in sign). RPBE met it. Trends between faces are barely tested. No measured case had a halogen, a precursor or a large ligand, or was on Mo or a silicide.", "In all 26 whole reactions that were checked against tabulated enthalpies (of metal halides, carbonyls and RuO₄), all four methods put the way from the gaseous precursor to the film too far uphill, by a mean 1.6 to 1.9 eV a molecule (47% to 57% of the mean size). Their spread doesn't show this error, and how it's shared among the steps is unknown.", "A random 162 steps were searched again on PET-MAD alone, about three times as hard and from another seed. In rev-vdW-DF2 its top was over 0.1 eV lower (about 14% of a typical barrier) in 24, and that much higher in 11. Only 10 of the lower ones were converged saddles that lead to the products, and those were at most 0.5 eV lower.", "As a test of the program alone, VASP made r²SCAN+rVV10 single points on the same structures for 1099 steps of smaller fragments without spin. Its barriers differed from our DFT code's by a mean 0.004 eV (0.6% of their mean size), and by at most 0.03."], "outcome": "The top is a saddle that was converged on DFT's forces, with a negative curvature along its mode. DFT relaxations from its two sides gave the structures before and after it. Those could stop at 0.05 eV/Å, so either may be a shelf and no true minimum.", "top_above_the_reactants_eV": {"rev-vdW-DF2": 0.07, "r²SCAN+rVV10": 0.16, "optB88-vdW": 0.06, "RPBE": -0.05, "range": "0.21 eV, of values near zero (0.10 eV without RPBE)"}, "top_above_the_free_molecule_eV": {"rev-vdW-DF2": -5.42, "r²SCAN+rVV10": -6.07, "optB88-vdW": -5.26, "RPBE": -2.7, "range": "3.37 eV, 69% of their mean size (0.81 eV without RPBE)", "signs": "agree"}, "reaction_energy_eV": {"rev-vdW-DF2": -0.22, "r²SCAN+rVV10": -0.18, "optB88-vdW": -0.05, "RPBE": -0.01, "range": "0.21 eV, 183% of their mean size (0.17 eV without RPBE)", "signs": "too near zero to tell"}, "rates": {"about": "By transition-state theory, at kT/h over the highest in free energy of the top and the two sides, with no tunnelling, diffusion or count of equivalent paths. Where two fragments meet, a constant is per site, and is to be multiplied by both coverages. The adsorbate's atoms vibrate harmonically on a rigid slab, with imaginary modes and those under 50 cm⁻¹ raised to that, which understates the entropy of what is loosely bound.", "°C": [200, 300, 400], "forward": {"rev-vdW-DF2_zero_point_change_to_the_top_eV": -0.01, "rev-vdW-DF2_prefactor_over_the_top_at_300_°C_per_s": "5.9e+12", "log10_rate_constant_per_s": {"rev-vdW-DF2": [12.1, 12.2, 12.3], "r²SCAN+rVV10": [11.2, 11.5, 11.7], "optB88-vdW": [12.3, 12.4, 12.4], "RPBE": [13.0, 13.0, 13.0], "range": [1.8, 1.5, 1.3], "range_without_RPBE": [1.1, 0.9, 0.7]}}, "backward": {"rev-vdW-DF2_zero_point_change_to_the_top_eV": 0.09, "rev-vdW-DF2_prefactor_over_the_top_at_300_°C_per_s": "6.0e+13", "log10_rate_constant_per_s": {"rev-vdW-DF2": [9.7, 10.4, 10.9], "r²SCAN+rVV10": [9.2, 10.0, 10.6], "optB88-vdW": [11.7, 12.1, 12.3], "RPBE": [12.9, 13.1, 13.1], "range": [3.7, 3.1, 2.5], "range_without_RPBE": [2.5, 2.1, 1.7]}}, "from_the_gas": {"about": "Of an ideal gas that is trapped at every collision, and then either leaves or takes this step, on 15 sites a nm².", "collisions_per_site_and_s_at_10_Pa": [5100.0, 4700.0, 4300.0], "log10_chance_per_collision": {"rev-vdW-DF2": [0.0, 0.0, 0.0], "r²SCAN+rVV10": [0.0, 0.0, 0.0], "optB88-vdW": [0.0, 0.0, 0.0], "RPBE": [0.0, 0.0, 0.0], "range": [0.0, 0.0, 0.0], "range_without_RPBE": [0.0, 0.0, 0.0]}}}, "in_rev-vdW-DF2": {"apart": {"MoCp(CO)2(NO)*": "Mo to 6 Mo; C to 1 Mo (×6); O to 1 Mo; C to 2 Mo; O to 2 Mo (×2); N to 2 Mo", "MoCp(CO)2*": "Mo to 7 Mo; C to 1 Mo (×2); C to 2 Mo (×4); O to 2 Mo (×2)", "NO*": "N to 4 Mo; O to 1 Mo"}, "along_the_path": {"before": {"eV_against_the_top_on_the_structures_mesh": -0.03, "parting_Mo1–N16_Å": 2.28, "bonded": "Mo to 6 Mo; C to 1 Mo (×6); O to 1 Mo (×2); C to 2 Mo; O to 2 Mo; N to 2 Mo"}, "top": {"eV_against_the_top_on_the_structures_mesh": 0.0, "parting_Mo1–N16_Å": 2.66, "bonded": "Mo to 7 Mo; C to 1 Mo (×6); O to 1 Mo (×2); C to 2 Mo; O to 2 Mo; N to 2 Mo"}, "after": {"eV_against_the_top_on_the_structures_mesh": -0.24, "parting_Mo1–N16_Å": 3.77, "bonded": "Mo to 7 Mo; C to 1 Mo (×6); C to 2 Mo; O to 2 Mo; N to 4 Mo; O to 1 Mo"}}, "at_the_top": {"bonds_to_the_slab_Å": {"Mo1–Mo(s)": [2.69, 2.69, 2.91, 3.02, 3.02, 3.1, 3.39], "C2–Mo(s)": [2.39], "C4–Mo(s)": [2.32], "C6–Mo(s)": [2.35], "C8–Mo(s)": [2.4], "C10–Mo(s)": [2.43], "C12–Mo(s)": [2.26], "O13–Mo(s)": [2.55], "C14–Mo(s)": [2.06, 2.17], "O15–Mo(s)": [2.17, 2.27], "N16–Mo(s)": [2.0, 2.03], "O17–Mo(s)": [2.07]}, "own_bonds_Å": {"Mo1–C4": 2.47, "C2–C4": 1.44, "Mo1–H5": 2.14, "C4–C6": 1.44, "C6–C8": 1.42, "C2–C10": 1.41, "C8–C10": 1.43, "Mo1–C12": 1.95, "C12–O13": 1.2, "Mo1–C14": 2.16, "C14–O15": 1.32, "N16–O17": 1.38}, "bader_charge_e": -2.85, "bader_charges_e": {"Mo1": 0.81, "C2": -0.12, "C4": -0.26, "C6": -0.12, "C8": -0.15, "C10": -0.11, "C12": 0.44, "O13": -1.11, "C14": -0.07, "O15": -1.12, "N16": -0.64, "O17": -0.66}, "work_function_eV": {"clean": 4.27, "with_it": 4.37}, "d_band_centre_of_the_bonded_atoms_when_clean_eV": -0.15, "largest_move_of_a_slab_atom_Å": 0.38, "wavenumbers_cm-1": "18i 66 86 90 103 126 146 166 184 225 245 255 297 300 313 351 375 400 419 435 470 485 524 542 562 572 753 757 790 806 827 846 858 922 926 991 1020 1036 1090 1115 1207 1311 1348 1385 1389 1677 2759 3065 3085 3133 3143", "structure_Å": "Mo1 0.00 0.00 1.17; C2 -3.08 0.12 2.39; H3 -3.12 -0.96 2.52; C4 -1.89 0.92 2.48; H5 -0.95 0.59 2.99; C6 -2.27 2.30 2.34; H7 -1.60 3.15 2.42; C8 -3.68 2.33 2.15; H9 -4.30 3.23 2.11; C10 -4.17 0.99 2.18; H11 -5.21 0.68 2.10; C12 -0.03 -1.72 2.10; O13 0.06 -2.82 2.57; C14 2.12 -0.41 1.26; O15 2.82 -1.51 1.40; N16 0.64 2.58 1.04; O17 0.46 3.79 1.68; Mo(s) -0.31 -0.07 -1.50; Mo(s) -2.50 -1.37 -0.66; Mo(s) -0.34 2.45 -0.70; Mo(s) 1.96 -1.35 -0.69; Mo(s) -2.64 1.19 0.30; Mo(s) -0.34 -2.67 0.06; Mo(s) 2.11 1.40 0.28; Mo(s) 4.18 -2.59 0.09; Mo(s) -0.17 5.01 0.14"}}, "notes": ["Whatever has over nine atoms other than H is in a wider cell than the rest. Each energy is taken against its own cell's clean slab.", "In RPBE the top lies below the reactants or the products, so the barrier is only the rise to the higher of those."], "doubts": ["Some of these results are doubtful; see the notes after them."], "notes_on_the_results": {"doubts": ["MoCp(CO)2(NO)* has a ring that lies on the slab, and holds its Mo by only one carbon, so it's well on the way to splitting.", "On PET-MAD the molecule broke as it landed in 14 of 112 tries, so it probably also has a faster way to split than this one."]}, "run_times": ["a search for a fragment's poses with the learned potential PET-MAD (125 atoms): 3,898 s on 16 vCPUs (Intel Xeon).", "a search for a step's saddles with the learned potential PET-MAD (125 atoms): 3,641 s on 16 vCPUs (Intel Xeon).", "rev-vdW-DF2 search for a saddle and its ends in our DFT code, with the learned potential PET-MAD choosing the steps (125 atoms): 3,832 s on 16 vCPUs (Intel Xeon).", "rev-vdW-DF2 relaxation of a slab in our DFT code (108 atoms): 110 s on 16 vCPUs (AMD EPYC).", "rev-vdW-DF2 single point on a slab in our DFT code, with a search for lower electronic states, 3 runs (108 to 125 atoms): 54 to 1,271 s each on 16 vCPUs (AMD EPYC, Intel Xeon).", "r²SCAN+rVV10 single point on a slab in our DFT code, with a search for lower electronic states, 2 runs (108 to 125 atoms): 290 to 330 s each on 16 vCPUs (AMD EPYC, Intel Xeon).", "optB88-vdW single point on a slab in our DFT code, with a search for lower electronic states, 2 runs (108 to 125 atoms): 64 to 84 s each on 16 vCPUs (AMD EPYC).", "RPBE single point on a slab in our DFT code, with a search for lower electronic states, 2 runs (108 to 125 atoms): 70 to 78 s each on 16 vCPUs (AMD EPYC, Intel Xeon).", "searches for saddles and their ends with a learned potential, and not DFT (125 atoms): 36 s on one shared H100.", "rev-vdW-DF2 force constants of an adsorbate by finite differences in our DFT code, 3 runs (125 atoms): 2,317 to 5,515 s each on 16 vCPUs (Intel Xeon)."]}